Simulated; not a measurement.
{"formula": "BaAl2O4", "space_group": "Pnma", "property": "band gap", "method": {"name": "HSE06, without phonons or spin–orbit coupling, but for the values that name the coupling", "program": "dft"}, "caution": "The crystal's structure or ground state is in some doubt; see the notes after the results.", "values": {"band_gap_eV": 4.38, "gap_type": "direct", "valence_top_at": "Γ", "conduction_bottom_at": "Γ", "least_direct_gap_eV": 4.38, "band_gap_with_spin_orbit_eV": 4.38}, "measured": ["Measured on BaAl2O4 (P63): band gap 5.8 eV (approximate).", "Measured on BaAl2O4 (P63): optical gap 6.5 eV (roughly, at 10 K, by ultraviolet excitation spectroscopy, on a powder)."], "structure": {"cell": {"a": 9.163, "b": 2.928, "c": 12.28}, "sites": [["Ba", "4c", 0.2363, 0.25, 0.179], ["Al", "4c", 0.0878, 0.25, 0.428], ["Al", "4c", 0.0834, 0.25, 0.9171], ["O", "4c", 0.0594, 0.25, 0.5747], ["O", "4c", 0.2992, 0.25, 0.8851], ["O", "4c", 0.3864, 0.25, 0.5233], ["O", "4c", 0.4507, 0.25, 0.3218]], "relaxed_in": "r²SCAN", "starting_structure": "a guess, made by putting other elements into a known structure and scaling its cell"}, "ground_state": {"method": "r²SCAN", "program": "dft", "energy_above_hull_meV_per_atom": 321, "band_gap_eV": 3.47, "magnetic_order": "none"}, "notes_on_the_results": {"notes": ["Spin–orbit coupling doesn't change the gap in r²SCAN on this structure, and so is taken not to change HSE06's.", "The remaining notes are on the crystal's structure and ground state.", "The crystal's relaxation moved far from the starting structure.", "The crystal lies 321 meV per atom above another structure of this formula, a measured one (COD 2002225) in space group P6_3."], "on_the_method": {"known_error": "In our tests on crystals other than halides to which it gave 4 to 6 eV, HSE06 missed 14 measured band gaps by 0.4 eV on average, nearly always too narrow, and 28 edges of absorption by as much, either way."}}, "run_times": {"this_property": ["HSE06 single point with band energies (28 atoms, 24 k-points, bands at 3 k-points): 29 s on 16 vCPUs (AMD EPYC).", "r²SCAN+SOC single point with band energies (28 atoms, 28 k-points, with a search for the band edges over many further k-points): 27 s on 16 vCPUs (AMD EPYC).", "Together these used 15 vCPU-minutes.", "Of these, the runs added for a study of the band edges with spin–orbit coupling (methods run: r²SCAN+SOC) used 7.2 vCPU-minutes.", "A calculation may also rest on runs that weren't added for it."]}}